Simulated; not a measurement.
{"formula": "CsMgPO4·6H2O", "space_group": "F-43m", "property": "electronic permittivity and Born charges", "method": {"name": "HSE06 perturbation theory, with the ions held, on the structure from r²SCAN", "program": "dft", "known_error": "In our tests of HSE06 on 19 crystals without moments, the electronic permittivity was typically 2% from the measured one, and at worst 35% too low, but no tested crystal was molecular or hydrogen-bonded."}, "notes": ["The indices and the reflectance, at normal incidence, hold well below the gap and above the vibrations, and the polarisability is by Clausius and Mossotti's relation.", "Tensors have x along a and y in the plane of a and b, and a Born tensor is that of the atom at its site's listed position, with a row for each direction of the field. An element's sites are numbered in the structure's order.", "The remaining notes are on the crystal's structure and ground state.", "The gap in r²SCAN is typically 20 to 30% too narrow, by our tests."], "caution": "Some of these results are doubtful; see the notes after them.", "structure": {"cell": {"a": 10.019}, "sites": [["Cs", "4a", 0, 0, 0], ["Mg", "4c", 0.25, 0.25, 0.25], ["H", "48h", 0.1922, 0.1922, 0.5117], ["P", "4b", 0.5, 0.5, 0.5], ["O", "16e", 0.5891, 0.5891, 0.5891], ["O", "24g", 0.0439, 0.25, 0.25]], "relaxed_in": "r²SCAN", "starting_structure": "a measured one from the Crystallography Open Database"}, "values": {"electronic_permittivity": 2.2, "refractive_index": 1.48, "principal_refractive_indices": [1.483, 1.483, 1.483], "birefringence": 0.0, "reflectance_below_the_gap": 0.038, "electronic_polarisability_Å3_per_formula_unit": 17.1, "electronic_permittivity_tensor": [[2.2, 0, 0], [0, 2.2, 0], [0, 0, 2.2]], "born_charges_e": [{"site": "Cs", "mean": 1.28}, {"site": "Mg", "mean": 1.98}, {"site": "H", "mean": 0.69, "tensor": [[0.82, 0.48, -0.37], [0.48, 0.82, -0.37], [-0.28, -0.28, 0.41]]}, {"site": "P", "mean": 3.24}, {"site": "O1", "mean": -1.78, "tensor": [[-1.78, -0.33, -0.33], [-0.33, -1.78, -0.33], [-0.33, -0.33, -1.78]]}, {"site": "O2", "mean": -1.27, "tensor": [[-1.03, 0, 0], [0, -1.39, 0.42], [0, 0.42, -1.39]]}]}, "ground_state": {"method": "r²SCAN", "program": "dft", "energy_above_hull_meV_per_atom": 0, "magnetic_order": "none"}, "notes_on_the_results": {"notes": ["The structure's stability wasn't tested in HSE06. In r²SCAN a vibration at Γ is imaginary, at 45i cm⁻¹."]}, "run_times": {"this_property": ["HSE06 single point (25 atoms, 2×2×2 k-mesh): 7 s on 16 vCPUs (AMD EPYC).", "HSE06 DFPT permittivity and Born charges with their ground state (25 atoms, 2×2×2 k-mesh, further k-points of its own for the field's response): 25 s on 16 vCPUs (AMD EPYC).", "Together these used 8.5 vCPU-minutes."]}}